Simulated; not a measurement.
{"formula": "CaYPuO6", "space_group": "P-31c", "property": "relaxed structure and formation energy", "method": {"name": "r²SCAN+U (U = 1 eV on Pu)", "program": "dft", "known_error": "On 18 oxides and halides of Np and Pu in our tests, each left out of the fit of its elements' energies, it missed measured formation enthalpies by 0.04 eV per atom on average, but, partly against estimated enthalpies, it put some halides 0.05 to 0.27 too low."}, "notes": ["A learned potential took the relaxation's first steps, and DFT finished it. No distortion of lower symmetry was looked for, except any that an order of spins or orbitals brings, so the crystal may be unstable against one.", "The values with spin–orbit coupling rest on a further run, with no atom moved and the spins started along c. All the others leave it out.", "The hull is built from a list of measured and predicted phases of these elements, in the same method. Most of those were relaxed by a learned potential and then loosely by DFT, which in a few left the potential's cell as it was.", "The energies of the metals with a U, and of O₂, F₂ and Cl₂, each have a shift that is fitted to measured formation enthalpies.", "The density takes Pu's mass number as 244.", "The formation energy is relative to fcc Ca, hcp Y (ferromagnetic in r²SCAN, unlike the real metal; the moments lower that metal by about 40 meV per Y atom), Pu's fitted energy and O₂'s fitted energy.", "Our list of phases has no other structure of this formula, so none was compared.", "The moments on plutonium are the spins alone, without the orbital moment, which opposes the spin and is usually as large or larger. The real moments on plutonium, and their order, may be quite different, or they may vanish.", "Plutonium has no stable isotope, so this crystal is radioactive.", "The formation energy isn't corrected for spin–orbit coupling.", "In our tests on NpO₂ and PuO₂, the gap in r²SCAN+U was 0.9 to 1.4 eV too narrow (against the measured gaps in McCleskey et al., J. Appl. Phys. 113, 013515, 2013).", "With spin–orbit coupling a gap in r²SCAN+U is usually too narrow, so it needn't be nearer the real one than the gap without.", "r²SCAN+U can choose the wrong magnetic order, or give one to a crystal that really has none."], "caution": "Some of these results are doubtful; see the notes after them.", "structure": {"cell": {"a": 5.724, "c": 9.383}, "sites": [["Ca", "2b", 0, 0, 0], ["Y", "2c", "1/3", "2/3", 0.25], ["Pu", "2d", "2/3", "1/3", 0.25], ["O", "12i", 0.034, 0.3748, 0.6362]], "relaxed_in": "r²SCAN+U (U = 1 eV on Pu)", "before_relaxation": {"source": "a calculated one from the Alexandria database", "space_group": "P-31c", "cell": {"a": 5.762, "c": 9.576}, "sites": [["Ca", "2b", 0, 0, 0], ["Y", "2c", "1/3", "2/3", 0.25], ["Pu", "2d", "2/3", "1/3", 0.25], ["O", "12i", 0.0339, 0.3746, 0.6372]]}}, "values": {"formation_energy_eV_per_atom": -2.997, "energy_above_hull_meV_per_atom": 111, "band_gap_eV": 2.18, "gap_is_direct": true, "least_direct_gap_eV": 2.18, "density_g_per_cm3": 5.85, "volume_Å3_per_atom": 14.79, "magnetic_order": "ferromagnetic", "kind_of_order_is_decided_in_this_method": false, "net_moment_μB_per_formula_unit": 1.0, "band_gap_with_spin_orbit_eV": 1.8, "dimensions_of_bonding": 3, "is_polar": false, "nearest_neighbours_Å": {"Pu–O": 2.0, "Y–O": 2.26, "Ca–O": 2.42}, "neighbours": {"Ca": "6 O at 2.42 Å [CaO₆ octahedron, angles 85 to 95°]", "Y": "6 O at 2.26 Å [YO₆ octahedron, angles 73 to 100°]", "Pu": "6 O at 2.00 Å [PuO₆ octahedron, angles 84 to 94°]", "O": "1 Pu at 2.00 Å, 1 Y at 2.26 Å and 1 Ca at 2.42 Å"}, "shortest_distances_of_other_pairs_Å": {"Y–Pu": 3.3}, "lowest_mixture_of_other_formulas": [{"formula": "YPuO4", "space_group": "R-3m", "share_of_atoms": 0.667, "formation_energy_eV_per_atom": -3.532, "structure_is_from": "OQMD"}, {"formula": "CaO2", "space_group": "C2/c", "share_of_atoms": 0.333, "formation_energy_eV_per_atom": -2.259, "structure_is_from": "OQMD"}], "energy_above_that_mixture_meV_per_atom": 111}, "notes_on_the_results": {"notes": ["The lowest orders that were compared lie within 1 meV per magnetic atom of each other, so in this method the crystal would order only below about 10 K, if at all, unless other pairs of spins couple more strongly.", "Through its 6 O, Ca shares corners with 6 Y and 6 Pu. Through its 6 O, Y shares edges with 3 Pu, and corners with 6 Ca. Through its 6 O, Pu shares edges with 3 Y, and corners with 6 Ca.", "The magnetic order is undecided, since the lowest states are too close to rank with confidence.", "The gap depends on the order: in r²SCAN+U and on the same k-points, another state, with opposed spins and no net moment, has a gap that is 0.06 eV wider.", "Occupations of the f shells' natural orbitals, out of 1 for each spin, with U = 1 eV on Pu: Pu, majority 0.99, 0.51 × 3, 0.22 × 3 and minority 0.37, 0.35 × 2, 0.20 × 2, 0.19, 0.01. These 5f orbitals are found without spin–orbit coupling, which would mix them, so the real states are combinations of them.", "The electrons with a U may settle in several states, and this is the lowest that a search found in this cell.", "The band gap is direct, at Γ. Both edges of the gap belong to the majority spin. The conduction bands are as low at M, to within 0.01 eV."]}, "run_times": {"relaxation_and_ground_state": ["The learned potential PET-OMat, first guess at the structure, which DFT may not use (18 atoms): 6 s on 4 vCPUs (AMD EPYC).", "r²SCAN+U single point, 11 runs: from 9 s (18 atoms, 24 k-points, light settings) to 78 s (36 atoms, 12 k-points, spin-polarised, light settings) on 4 vCPUs (Intel Xeon), summing to 7.0 min.", "r²SCAN+U single point, 4 runs (spin-polarised): from 10 s (36 atoms, 12 k-points, light settings) to 62 s (36 atoms, 98 k-points) on 16 vCPUs, summing to 1.9 min.", "r²SCAN+U search for the lowest filling of the orbitals, 2 runs (18 atoms, 12 k-points, spin-polarised, light settings): 14 s to 2.5 min each on 4 vCPUs (Intel Xeon).", "r²SCAN+U relaxation (18 atoms, 48 k-points, spin-polarised, 5 steps): 21 s on 16 vCPUs (AMD EPYC).", "r²SCAN+U single point with band energies, 3 runs (18 atoms, 196 k-points, spin-polarised): from 33 s (bands at 12 k-points) to 40 s (bands at 21 k-points) on 16 vCPUs (Intel Xeon), summing to 1.8 min.", "r²SCAN+U single point with band energies (18 atoms, 24 k-points, bands at 12 k-points, spin-polarised): 48 s on 4 vCPUs (Intel Xeon).", "r²SCAN+U+SOC single point with band energies, 2 runs (18 atoms, 24 k-points): 31 s (bands at 12 k-points) and 1.9 min (with a search for the band edges over many further k-points) on 16 vCPUs (AMD EPYC).", "Together these used 2.4 vCPU-hours."]}}